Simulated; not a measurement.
{"formula": "Ta2O5", "space_group": "Cm", "property": "point defect", "of": {"defect": "interstitial H"}, "method": {"name": "HSE06 supercell at one k-point, with the atoms held where r²SCAN left them after a search in PBEsol, and corrected for its size", "program": "VASP 6.6.1, with our DFT code for the band gap and the permittivities, and pydefect 0.10.1 for the correction", "known_error": "Hydrogen's levels were 0.09 eV from measured ones on average in eight semiconductors, though in wide gaps it came out deep where a shallow state is also seen."}, "notes": ["Charges from +1 to −1 were calculated, in a supercell of 84 atoms whose images lie 10.0 Å apart. There, at one mean-value k-point, away from Γ, VASP relaxed twelve defect structures with PBEsol, and then, with r²SCAN, the best at each charge that the defect held. A relaxation stops, often at its first step in the second functional, once it is predicted to gain under 4 meV more in the first or 8 meV in the second, and that gain is counted. One that runs out of steps may have up to 50 meV left. The size correction (after Kumagai and Oba) uses a static permittivity of 22 to 33 by axis.", "Only its likeliest places were calculated, so a lower one may have been missed. Only the nearest neighbours are listed, so longer bonds may be left out.", "In such a compound of Ta, HSE06's gap may be too wide as well as too narrow, and the levels' depths err with it.", "The remaining notes are on the crystal's structure and ground state.", "In a wide-gap oxide of Ti, V, Nb, Ta, Mo or W, the gap in r²SCAN is typically 0 to 15% below the measured edge of absorption, by our tests."], "caution": "Some of these results are doubtful; see the notes after them.", "values": {"host_band_gap_eV": 4.64, "stable_charges": null, "transition_levels": [{"charges": "+1/-1", "above_valence_band_eV": null, "below_conduction_band_eV": null}]}, "structure": {"cell": {"a": 12.646, "b": 6.989, "c": 7.149, "beta": 121.84}, "sites": [["Ta", "2a", 0, 0, 0], ["Ta", "2a", 0.0483, 0, 0.5536], ["Ta", "2a", 0.4796, 0, 0.4523], ["Ta", "2a", 0.5438, 0, 0.0457], ["Ta", "4b", 0.2739, 0.2641, 0.0405], ["O", "2a", 0.0739, 0, 0.3191], ["O", "2a", 0.3158, 0, 0.161], ["O", "2a", 0.5091, 0, 0.7393], ["O", "2a", 0.5946, 0, 0.3662], ["O", "2a", 0.7285, 0, 0.1449], ["O", "2a", 0.8262, 0, 0.9457], ["O", "2a", 0.9562, 0, 0.7042], ["O", "4b", 0.1249, 0.208, 0.0603], ["O", "4b", 0.165, 0.1949, 0.737], ["O", "4b", 0.4238, 0.2005, 0.9943], ["O", "4b", 0.4255, 0.269, 0.3751]], "relaxed_in": "r²SCAN", "starting_structure": "a calculated one from the Materials Project"}, "ground_state": {"method": "r²SCAN", "program": "our DFT code", "energy_above_hull_meV_per_atom": 56, "magnetic_order": "none"}, "notes_on_the_results": {"notes": ["VASP then ran HSE06 on two of the defect's structures and on the perfect cell, with the atoms held. Those are the states that were stable in r²SCAN or might become so, and the hybrid hasn't tested any other charge. The valence-band top is the perfect cell's highest level, moved by r²SCAN's step from its k-point to the true top, and the gap of 4.6 eV is HSE06's by our DFT code. These values leave out spin–orbit coupling, which narrows the ground state's gap by 0.04 eV.", "As the Fermi level rises through the gap, the defect's charge seems to go from +1 to −1. (+1/−1) isn't settled: at a charge of 0, the search for a trapped electron found only one that has at most a quarter of its orbital on any one atom, and whose depth this method can't give. Such a carrier can still be a small polaron that one atom shares with its neighbours. By r²SCAN or r²SCAN+rVV10, with the self-interaction taken out, most that we examined had over two thirds of their orbital on seven atoms. Whatever that state's energy, the charges +1 and −1 cross 3.79 eV above the valence-band top and 0.85 eV below the conduction-band bottom, so the donor level is at least that deep. The charge of −1 may not be stable at all, since the state at a charge of 0 may lie lower.", "Counting from the valence-band top, the study from r²SCAN's energies, in the same gap, has (+1/−1) unsettled at 3.64 eV.", "At a charge of +1, it has 1 O at 0.99 Å. At a charge of −1, it has 3 Ta at 1.87 to 2.08 Å and 3 O at 2.09 to 2.13 Å.", "The remaining notes are on the crystal's structure and ground state.", "The crystal lies 56 meV per atom above another structure of this formula, one built by analogy with a form of Nb₂O₅, in space group C2/c.", "Another structure of this formula, one from the Materials Project in space group C2/m, lies 42 meV per atom below the crystal."]}, "run_times": {"this_property": ["Our DFT code, r²SCAN single point (21 atoms, 48 k-points): 16 s on 4 vCPUs (AMD EPYC).", "Our DFT code, HSE06 single point with band energies (21 atoms, 3×3×3 k-mesh, bands at 6 k-points): 1.9 min on 16 vCPUs (AMD EPYC).", "Our DFT code, r²SCAN single point with band energies (21 atoms, 75 k-points, bands at 4 k-points): 26 s on 4 vCPUs (AMD EPYC).", "Our DFT code, r²SCAN DFPT Γ-point phonons, permittivity and Born charges with their ground state (21 atoms, 48 k-points, further k-points of its own for the field's response): 69 s on 16 vCPUs (AMD EPYC).", "pydefect, finite-size charge corrections, 20 runs: 2 to 4 s each on 4 vCPUs, summing to 48 s.", "Its runs, timed or not, include those on the perfect crystal, and the semilocal search for the defect's structures."]}}